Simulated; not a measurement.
{"series": "Responses to fields and strains: HfO2 with 1 X on cation sites and 1 anion vacancy, in a cell of 32 formula units, as a (111) film at +3% strain", "what_changes": "the element X", "about": "These values are gathered from the members' own records, and the series may have further members that aren't given here. A pair of members is compared in the methods that have both. The methods disagree on it if two put it in opposite orders, each by more than any stated margin, and it's otherwise too close to tell if one is within that margin. Signs are counted likewise. A percentage is null where the mean size is within the margin. Agreement between methods doesn't show that they're right.", "quantities": [{"quantity": "the polar phase's static permittivity normal to the film", "methods_and_checks": ["DFT, for one domain at 0 K, from structures that the learned potential PET-MAD proposed. Each functional has its own relaxations. Against measurements, the static permittivity of stress-free cells in r²SCAN+rVV10 had errors of −31 to +145% (8 values) in HfO2 and its alloys and −11 to +27% (6 values) in ZrO2 and its alloys."], "members": [{"member": "Sr", "r²SCAN+rVV10": 23.5, "r²SCAN": 25.0, "PBEsol": 25.2, "LDA": 25.6}, {"member": "Mg", "r²SCAN+rVV10": 23.6, "r²SCAN": 23.6, "PBEsol": 25.3, "LDA": 25.4}, {"member": "Ca", "r²SCAN+rVV10": 24.5, "r²SCAN": 24.8, "PBEsol": 26.2, "LDA": 24.7}, {"member": "Ba", "r²SCAN+rVV10": 23.0, "r²SCAN": 25.8, "PBEsol": 24.8, "LDA": 22.8}], "agreement": {"margin": 0.2, "all methods": {"on_each_member's_sign": {"agree": 4, "disagree": 0}, "on_each_pair's_order": {"agree": 0, "disagree": 5, "too_close_to_tell": 1}}, "r²SCAN against r²SCAN+rVV10": {"on_each_member's_sign": {"agree": 4, "disagree": 0}, "on_each_pair's_order": {"agree": 1, "disagree": 3, "too_close_to_tell": 2}, "mean_difference": 1.15, "mean_absolute_difference_as_percent_of_the_mean_size": 4.9, "mean_absolute_difference_in_changes_between_members_as_percent_of_their_mean_size": 208.7}, "PBEsol against r²SCAN+rVV10": {"on_each_member's_sign": {"agree": 4, "disagree": 0}, "on_each_pair's_order": {"agree": 5, "disagree": 0, "too_close_to_tell": 1}, "mean_difference": 1.72, "mean_absolute_difference_as_percent_of_the_mean_size": 7.3, "mean_absolute_difference_in_changes_between_members_as_percent_of_their_mean_size": 6.5}, "LDA against r²SCAN+rVV10": {"on_each_member's_sign": {"agree": 4, "disagree": 0}, "on_each_pair's_order": {"agree": 3, "disagree": 2, "too_close_to_tell": 1}, "mean_difference": 0.975, "mean_absolute_difference_as_percent_of_the_mean_size": 4.5, "mean_absolute_difference_in_changes_between_members_as_percent_of_their_mean_size": 184.8}}}, {"quantity": "the polar phase's e33, in C/m²", "methods_and_checks": ["DFT, for one domain at 0 K, from structures that the learned potential PET-MAD proposed. Each functional has its own relaxations. Signs are for an axis along the polarisation, as counted from the fluorite structure. This quantity wasn't checked against measurements in HfO2 or ZrO2."], "members": [{"member": "Sr", "r²SCAN+rVV10": -1.76, "r²SCAN": -2.96, "PBEsol": -1.72, "LDA": -1.36}, {"member": "Mg", "r²SCAN+rVV10": -1.45, "r²SCAN": -2.18, "PBEsol": -1.42, "LDA": -1.08}, {"member": "Ca", "r²SCAN+rVV10": -1.42, "r²SCAN": -2.13, "PBEsol": -1.39, "LDA": -1.1}, {"member": "Ba", "r²SCAN+rVV10": -2.28, "r²SCAN": -3.15, "PBEsol": -2.3, "LDA": -1.54}], "agreement": {"margin": 0.015, "all methods": {"on_each_member's_sign": {"agree": 4, "disagree": 0}, "on_each_pair's_order": {"agree": 5, "disagree": 1}}, "r²SCAN against r²SCAN+rVV10": {"on_each_member's_sign": {"agree": 4, "disagree": 0}, "on_each_pair's_order": {"agree": 6, "disagree": 0}, "mean_difference": -0.878, "mean_absolute_difference_as_percent_of_the_mean_size": 50.8, "mean_absolute_difference_in_changes_between_members_as_percent_of_their_mean_size": 55.7}, "PBEsol against r²SCAN+rVV10": {"on_each_member's_sign": {"agree": 4, "disagree": 0}, "on_each_pair's_order": {"agree": 6, "disagree": 0}, "mean_difference": 0.02, "mean_absolute_difference_as_percent_of_the_mean_size": 1.7, "mean_absolute_difference_in_changes_between_members_as_percent_of_their_mean_size": 6.2}, "LDA against r²SCAN+rVV10": {"on_each_member's_sign": {"agree": 4, "disagree": 0}, "on_each_pair's_order": {"agree": 5, "disagree": 1}, "mean_difference": 0.457, "mean_absolute_difference_as_percent_of_the_mean_size": 26.5, "mean_absolute_difference_in_changes_between_members_as_percent_of_their_mean_size": 44.6}}}, {"quantity": "the polar phase's d33 with its plane clamped, in pm/V", "methods_and_checks": ["DFT, for one domain at 0 K, from structures that the learned potential PET-MAD proposed. Each functional has its own relaxations. Signs are for an axis along the polarisation, as counted from the fluorite structure. This quantity wasn't checked against measurements in HfO2 or ZrO2."], "members": [{"member": "Sr", "r²SCAN+rVV10": 0.36, "r²SCAN": -2.58, "PBEsol": 0.79, "LDA": 4.31}, {"member": "Mg", "r²SCAN+rVV10": 3.47, "r²SCAN": 0.71, "PBEsol": 4.16, "LDA": 6.23}, {"member": "Ca", "r²SCAN+rVV10": 3.29, "r²SCAN": 1.31, "PBEsol": 4.08, "LDA": 3.71}, {"member": "Ba", "r²SCAN+rVV10": -1.64, "r²SCAN": -4.1, "PBEsol": -1.47, "LDA": -0.01}], "agreement": {"margin": 0.05, "all methods": {"on_each_member's_sign": {"agree": 2, "disagree": 1, "too_close_to_tell": 1}, "on_each_pair's_order": {"agree": 4, "disagree": 2}}, "r²SCAN against r²SCAN+rVV10": {"on_each_member's_sign": {"agree": 3, "disagree": 1}, "on_each_pair's_order": {"agree": 5, "disagree": 1}, "mean_difference": -2.54, "mean_absolute_difference_as_percent_of_the_mean_size": 115.8, "mean_absolute_difference_in_changes_between_members_as_percent_of_their_mean_size": 17.4}, "PBEsol against r²SCAN+rVV10": {"on_each_member's_sign": {"agree": 4, "disagree": 0}, "on_each_pair's_order": {"agree": 6, "disagree": 0}, "mean_difference": 0.52, "mean_absolute_difference_as_percent_of_the_mean_size": 23.7, "mean_absolute_difference_in_changes_between_members_as_percent_of_their_mean_size": 11.6}, "LDA against r²SCAN+rVV10": {"on_each_member's_sign": {"agree": 3, "disagree": 0, "too_close_to_tell": 1}, "on_each_pair's_order": {"agree": 5, "disagree": 1}, "mean_difference": 2.19, "mean_absolute_difference_as_percent_of_the_mean_size": 100.0, "mean_absolute_difference_in_changes_between_members_as_percent_of_their_mean_size": 64.2}}}, {"quantity": "the tetragonal phase's static permittivity normal to the film, with its fourfold axis at about 55° to the film's normal", "methods_and_checks": ["DFT, for one domain at 0 K, from structures that the learned potential PET-MAD proposed. Each functional has its own relaxations. Against measurements, the static permittivity of stress-free cells in r²SCAN+rVV10 had errors of −31 to +145% (8 values) in HfO2 and its alloys and −11 to +27% (6 values) in ZrO2 and its alloys."], "members": [{"member": "Sr", "note": "In every method the tetragonal cell has distorted with the cell's own period, and only 7 to 15% of the Hf and Zr that could have eight bonds keep them. That can halve its permittivity.", "r²SCAN+rVV10": 21.2, "r²SCAN": 21.6, "PBEsol": 22.4, "LDA": 21.6}, {"member": "Mg", "note": "In every method the tetragonal cell has distorted with the cell's own period, and only 7 to 26% of the Hf and Zr that could have eight bonds keep them. That can halve its permittivity.", "r²SCAN+rVV10": 23.5, "PBEsol": 24.4, "LDA": 22.4}, {"member": "Ca", "note": "In every method the tetragonal cell has distorted with the cell's own period, and only 15% of the Hf and Zr that could have eight bonds keep them. That can halve its permittivity.", "r²SCAN+rVV10": 22.1, "r²SCAN": 22.8, "PBEsol": 23.5, "LDA": 22.1}, {"member": "Ba", "note": "In every method the tetragonal cell has distorted with the cell's own period, and only 11 to 22% of the Hf and Zr that could have eight bonds keep them. That can halve its permittivity.", "r²SCAN+rVV10": 23.0, "r²SCAN": 23.0, "PBEsol": 24.5, "LDA": 22.5}], "agreement": {"margin": 0.2, "all methods": {"on_each_member's_sign": {"agree": 4, "disagree": 0}, "on_each_pair's_order": {"agree": 4, "disagree": 0, "too_close_to_tell": 2}}, "PBEsol against r²SCAN+rVV10": {"on_each_member's_sign": {"agree": 4, "disagree": 0}, "on_each_pair's_order": {"agree": 5, "disagree": 0, "too_close_to_tell": 1}, "mean_difference": 1.25, "mean_absolute_difference_as_percent_of_the_mean_size": 5.6, "mean_absolute_difference_in_changes_between_members_as_percent_of_their_mean_size": 25.6}, "LDA against r²SCAN+rVV10": {"on_each_member's_sign": {"agree": 4, "disagree": 0}, "on_each_pair's_order": {"agree": 5, "disagree": 0, "too_close_to_tell": 1}, "mean_difference": -0.3, "mean_absolute_difference_as_percent_of_the_mean_size": 2.2, "mean_absolute_difference_in_changes_between_members_as_percent_of_their_mean_size": 64.1}, "r²SCAN against r²SCAN+rVV10": {"on_each_member's_sign": {"agree": 3, "disagree": 0}, "on_each_pair's_order": {"agree": 2, "disagree": 0, "too_close_to_tell": 1}, "mean_difference": 0.367, "mean_absolute_difference_as_percent_of_the_mean_size": 1.7, "mean_absolute_difference_in_changes_between_members_as_percent_of_their_mean_size": 38.9}}}, {"quantity": "the monoclinic phase's static permittivity normal to the film, with its long axis (when stress-free) at about 55° to the film's normal, its twofold axis at about 55° to the film's normal and the normal within its obtuse angle", "methods_and_checks": ["DFT, for one domain at 0 K, from structures that the learned potential PET-MAD proposed. Each functional has its own relaxations. Against measurements, the static permittivity of stress-free cells in r²SCAN+rVV10 had errors of −31 to +145% (8 values) in HfO2 and its alloys and −11 to +27% (6 values) in ZrO2 and its alloys."], "members": [{"member": "Sr", "r²SCAN+rVV10": 19.1, "r²SCAN": 19.5, "PBEsol": 20.0, "LDA": 19.0}, {"member": "Mg", "r²SCAN+rVV10": 18.8, "r²SCAN": 19.2, "PBEsol": 19.7, "LDA": 18.8}, {"member": "Ca", "r²SCAN+rVV10": 18.8, "r²SCAN": 19.2, "PBEsol": 19.7, "LDA": 18.8}, {"member": "Ba", "r²SCAN+rVV10": 19.3, "r²SCAN": 19.7, "PBEsol": 20.3, "LDA": 19.3}], "agreement": {"margin": 0.2, "all methods": {"on_each_member's_sign": {"agree": 4, "disagree": 0}, "on_each_pair's_order": {"agree": 2, "disagree": 0, "too_close_to_tell": 4}}, "r²SCAN against r²SCAN+rVV10": {"on_each_member's_sign": {"agree": 4, "disagree": 0}, "on_each_pair's_order": {"agree": 4, "disagree": 0, "too_close_to_tell": 2}, "mean_difference": 0.4, "mean_absolute_difference_as_percent_of_the_mean_size": 2.1, "mean_absolute_difference_in_changes_between_members_as_percent_of_their_mean_size": 0.0}, "PBEsol against r²SCAN+rVV10": {"on_each_member's_sign": {"agree": 4, "disagree": 0}, "on_each_pair's_order": {"agree": 4, "disagree": 0, "too_close_to_tell": 2}, "mean_difference": 0.925, "mean_absolute_difference_as_percent_of_the_mean_size": 4.9, "mean_absolute_difference_in_changes_between_members_as_percent_of_their_mean_size": 16.7}, "LDA against r²SCAN+rVV10": {"on_each_member's_sign": {"agree": 4, "disagree": 0}, "on_each_pair's_order": {"agree": 2, "disagree": 0, "too_close_to_tell": 4}, "mean_difference": -0.025, "mean_absolute_difference_as_percent_of_the_mean_size": 0.1, "mean_absolute_difference_in_changes_between_members_as_percent_of_their_mean_size": 16.7}}}]}